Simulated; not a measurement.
{"formula": "SrO2", "space_group": "I4/mmm", "property": "surface energy and band edges", "of": {"face": "(1 0 5)", "termination": "half a plane of SrO2, with SrO2 at 1.30 Å beneath it as cut"}, "method": {"name": "r²SCAN on a slab, with HSE06 for the band edges that are marked so", "program": "dft", "known_error": "In our tests on ten faces, ionisation energies were on average 0.4 eV off in HSE06 and 0.8 in r²SCAN, and up to 1.1 and 1.7 too low (MgO), and seven faces' affinities 0.3 and 0.4 eV off on average, and up to 0.9 and 1.2; the surface energy is untested."}, "notes": ["The band edges are the crystal's own, and leave out the face's states in the gap.", "The cut leaves half of one plane on each side, and a face that ends in a whole plane can have very different values.", "The cut breaks 26.9 Sr–O (2.59 to 2.61 Å) bonds per nm², for the two new faces together.", "The slab is bare and stoichiometric. A learned potential (PET-OMat) chose its cut and starting positions, from which r²SCAN relaxed it, with its middle held. A reconstruction may have been missed.", "The remaining notes are on the crystal's structure and ground state.", "A real form can lie above another if it is made at high pressure or temperature. DFT can also misrank two forms, as r²SCAN puts rutile above anatase, and hcp Co above bcc.", "The gap in r²SCAN is typically 20 to 30% too narrow, by our tests."], "caution": "Some of these results are doubtful; see the notes after them.", "structure": {"cell": {"a": 3.538, "c": 6.674}, "sites": [["Sr", "2a", 0, 0, 0], ["O", "4e", 0, 0, 0.3885]], "relaxed_in": "r²SCAN", "starting_structure": "a measured one from the Crystallography Open Database", "slab": {"atoms": 90, "thickness_A": 18.7, "surface_cell": {"a": 7.08, "b": 9.62, "gamma": 100.6}}}, "values": {"surface_energy_J_per_m2": null, "ionisation_energy_eV": 4.27, "electron_affinity_eV": 0.79, "ionisation_energy_hse06_eV": 5.11, "electron_affinity_hse06_eV": 0.43, "gap_at_face_eV": 2.96, "filled_surface_states_above_valence_top_eV": 0.29, "empty_surface_states_below_conduction_bottom_eV": 0.23, "tensile_surface_stress_averaged_over_directions_N_per_m": 0.0, "outer_atoms_move_out_from_slab_middle_A": {"Sr": -0.2, "O": -0.03}}, "ground_state": {"method": "r²SCAN", "program": "dft", "energy_above_hull_meV_per_atom": 9, "magnetic_order": "none"}, "notes_on_the_results": {"notes": ["Relaxed in a learned potential, the crystal would itself distort in this face's cell. That may have lowered the surface energy by up to 0.07 J/m², so it isn't given as a value. The slab's free planes may have distorted too, so its other values are less sure.", "The remaining notes are on the crystal's structure and ground state.", "The crystal lies 9 meV per atom above another structure of this formula, one from OQMD in space group C2/c."]}, "run_times": {"this_property": ["The learned potential PET-OMat, screening and relaxations of candidate slabs, 3 runs (at most 128 atoms): from 56 s (1 face) to 84 s (13 faces) on 16 vCPUs, summing to 3.4 min.", "r²SCAN relaxation in a fixed cell, 3 runs (cell with vacuum): from 21 s (18 atoms, 16 k-points, 4 steps) to 27 s (15 atoms, 25 k-points, 4 steps) on 4 vCPUs, summing to 73 s.", "r²SCAN relaxation in a fixed cell, 3 runs (cell with vacuum): from 6 s (24 atoms, 16 k-points, 2 steps) to 2.7 min (90 atoms, 6 k-points, 5 steps) on 16 vCPUs (AMD EPYC), summing to 5.5 min.", "r²SCAN single point, 9 runs: from 2 s (3 atoms, 288 k-points) to 28 s (24 atoms, 25 k-points, cell with vacuum) on 4 vCPUs, summing to 1.9 min.", "r²SCAN single point, 3 runs (cell with vacuum): from 22 s (60 atoms, 9 k-points) to 1.8 min (90 atoms, 9 k-points) on 16 vCPUs, summing to 2.5 min.", "r²SCAN single point with band energies, 3 runs (cell with vacuum): from 6 s (21 atoms, 36 k-points, bands at 28 k-points) to 5.1 min (90 atoms, 9 k-points, bands at 17 k-points) on 16 vCPUs, summing to 5.4 min.", "r²SCAN single point with band energies, 2 runs (3 atoms, bands at 1 k-point): 2 s (128 k-points) and 2 s (147 k-points) on 4 vCPUs (Intel Xeon).", "HSE06 single point with band energies (3 atoms, 128 k-points, bands at 1 k-point): 6 s on 16 vCPUs (Intel Xeon).", "HSE06 single point, 3 runs (cell with vacuum): from 15 s (15 atoms, 16 k-points) to 33 min (60 atoms, 4 k-points) on 16 vCPUs (AMD EPYC), summing to 34 min.", "Together these used 14 vCPU-hours.", "These runs were for 3 cuts of its faces together."]}}